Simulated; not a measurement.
{"formula": "K2Mo2O5(C2O4)2·2H2O", "space_group": "P2_1/c", "property": "band gap under pressure", "method": {"name": "r²SCAN+U+rVV10 (U = 2.7 eV on Mo), from cells of slightly less and more volume with the shape and atoms relaxed, at 0 K", "program": "dft", "known_error": "In our tests of r²SCAN on nine mostly stiff crystals without moments, the gap's dE/d ln V was on average 1.0 eV from the measured one and its dE/dP 7 meV per GPa, though a soft crystal's error per GPa can be many times that."}, "notes": ["The remaining notes are on the crystal's structure and ground state.", "In our tests on oxides, the gap in r²SCAN with a U missed measured ones by 0.5 eV on average, and was about as often too wide as too narrow."], "caution": "Some of these results are doubtful; see the notes after them.", "values": {"gap_slope_with_pressure_meV_per_GPa": 16.7, "gap_slope_with_log_volume_eV": -0.39, "least_direct_gap_slope_with_log_volume_eV": -0.46, "hydrostatic_bulk_modulus_GPa": 23.7}, "structure": {"cell": {"a": 7.388, "b": 14.159, "c": 6.459, "beta": 93.45}, "sites": [["K", "4e", 0.1889, 0.1365, 0.3526], ["Mo", "4e", 0.1029, 0.6083, 0.6274], ["H", "4e", 0.2606, 0.68, 0.2641], ["H", "4e", 0.2799, 0.5664, 0.2543], ["C", "4e", 0.4694, 0.6779, 0.7653], ["C", "4e", 0.4927, 0.5694, 0.754], ["O", "2a", 0, 0, 0], ["O", "4e", 0.0401, 0.198, 0.9515], ["O", "4e", 0.0621, 0.5878, 0.8794], ["O", "4e", 0.213, 0.6199, 0.3129], ["O", "4e", 0.3096, 0.7061, 0.6948], ["O", "4e", 0.3547, 0.5263, 0.6722], ["O", "4e", 0.3641, 0.0341, 0.6758], ["O", "4e", 0.4108, 0.2298, 0.6647]], "relaxed_in": "r²SCAN+U+rVV10 (U = 2.7 eV on Mo)", "starting_structure": "a measured one from the Crystallography Open Database"}, "ground_state": {"method": "r²SCAN+U+rVV10", "program": "dft", "energy_above_hull_meV_per_atom": 94, "band_gap_eV": 3.11, "magnetic_order": "none"}, "notes_on_the_results": {"notes": ["With 2% less and more volume (steps of 0.02 in ln V), and the shape and atoms relaxed, the pressure changes by +0.50 and −0.44 GPa, which is a bulk modulus of 23.7 GPa. Each 1% of volume changes a by 0.41%, b by 0.10% and c by 0.51%, and the angles too.", "The r²SCAN+U+rVV10 gap changes by +8 meV when squeezed and by −8 meV when stretched, so dE/d ln V is −0.39 eV and dE/dP is 16.7 meV per GPa.", "The least direct gap changes by +9 meV when squeezed and by −9 meV when stretched, so its dE/d ln V is −0.46 eV and its dE/dP is 19.4 meV per GPa.", "A slope of under 1 eV in the volume is within the method's error, so even its sign is unsure."]}, "run_times": {"this_property": ["r²SCAN+U+rVV10 relaxation in a fixed cell, 9 runs (54 atoms, 60 k-points): from 50 s (4 steps) to 1.8 min (8 steps) on 16 vCPUs (AMD EPYC), summing to 11 min.", "r²SCAN+U+rVV10 single point with band energies, 3 runs (54 atoms, 60 k-points, bands at 42 k-points): 32 to 38 s each on 16 vCPUs (AMD EPYC), summing to 1.7 min.", "Together these used 3.3 vCPU-hours."]}}